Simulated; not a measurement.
{"step": "Si2H6* → SiH3SiH2* + H*", "covered_by": "Cl*, 6 in the cell, or 6.0 a nm²", "face": "Rh(111)", "about": "Part of a network of reactions for the thermal atomic layer deposition of Rh on itself. The slab was cut from the crystal at rev-vdW-DF2's lattice (a = 3.811 Å), and is 6.6 Å thick, with its lowest 50% of atoms held. In rev-vdW-DF2's tests of this slab with Cl, CO and an adatom, a finer k-mesh than the energies' moved an energy of adsorption by up to 0.01 eV (0.6%), a wider cell (where the site was the same) by 0.04 eV (2.1%), and more held layers by 0.06 eV (3.0%), where the percentages are of those energies' mean size. The clean slab has no moment in rev-vdW-DF2, but r²SCAN+rVV10 has a magnetic state that is 3 meV an atom lower, which isn't used.", "method": "Plane-wave PAW DFT in our DFT code. rev-vdW-DF2 made the structures and vibrations, from starts that learned potentials proposed, and r²SCAN+rVV10, optB88-vdW and RPBE are single points on those structures. optB88-vdW is close kin to rev-vdW-DF2, so their agreement shows little. RPBE has no dispersion, so it binds large fragments too weakly, to the slab and to each other. A star marks what is adsorbed. Energies are electronic, with no zero-point energy unless they say so. PET-MAD ran with D3 dispersion. The slab is Rh64, with its lowest 32 atoms held, in a cell of 1.01 nm² by 25 Å, with a dipole correction. Its k-mesh is 2×2 shifted for structures and 3×3 shifted for energies, which are extrapolated from a Gaussian smearing of 0.2 eV. Each energy had a search for lower electronic states. rev-vdW-DF2's also tested for a magnet, and the other methods have spin only where it found one. In a bond or a structure the slab's atoms are marked (s) and the layer's (l), and z is from the slab's highest atom under the layer alone. Atoms count as bonded within 1.22 times the sum of their covalent radii plus 0.1 Å, and hollows of different stacking aren't told apart. Wavenumbers are with the slab held still, so by the reduced mass the stretch of a bond to one of its atoms is too low, by up to about half where that atom is much the lighter. The layer is held still too, so the stretch of a heavy atom's bond to one of its light atoms can be several times too low. The layer's copies are spectators, and whatever the equation names is added to them. Every structure has that same count, which stay whole on the slab but are arranged anew, and its energy is taken against the layer alone, as its own search arranged it, which needn't be the lowest way. What is added can squeeze the spectators into the rest of a small cell, which can cost more than on a wide face at this coverage. Only a metal atom that is added, bare or in a complex, may bond to spectators, and not if one of its ligands is their like. Any other bond to one counts as another species, and so as another step. Whether such a layer would form, or last at a process's temperature, isn't tested here. Each reactant and product is at its lowest found, in a cell of its own with the whole layer. But Si2H6* was sought by landing the free molecule, so a lower form may lie behind a barrier. A path may pass through such a form, and the values still count from the given one.", "the_layer_alone_in_rev-vdW-DF2": {"copies_by_their_bonds": {"Cl to 3 Rh": 4, "Cl to 2 Rh": 2}}, "search": "The learned potential PET-MAD began 18 scans and 40 guesses with the bonds half made, tried tops in 64 further arrangements of the spectators, and refined the lowest. DFT tried 2 of its lowest paths, and a lower one may exist. Moves between sites, of the spectators too, are taken to be faster than the step.", "known_errors": ["Against 15 barriers of small molecules on Ru, Rh, Ir and NiAl, derived from measurements (three are those of functionals that match molecular beams, one of them RPBE), the mean absolute error was 0.41 eV (46% of the mean size) in rev-vdW-DF2, 0.50 (55%) in r²SCAN+rVV10, 0.35 (39%) in optB88-vdW and 0.16 (18%) in RPBE. On average rev-vdW-DF2 put the 7 from the gas 0.56 eV (77%) too low, the 5 splittings on the surface 0.29 eV (31%) too low and the 3 recombinations 0.28 eV (22%) too high. In rev-vdW-DF2, 29 differences between them of over 0.2 eV (0.87 on average) were 58% off, and 86% had the right sign. So rev-vdW-DF2 missed our pass mark (0.2 eV and 25%, with differences under 50% off and 85% right in sign). RPBE met it. Trends between faces are barely tested. No measured case had a halogen, a precursor or a large ligand, or was on Mo or a silicide.", "That check is of clean faces. Among spectators only two values were checked, water's binding among O on Ru and CO's barrier to burning among O on Rh (with 0.44 of a layer, against the measured 0.5), and the mean absolute error was 0.18 eV (20% of the mean size) in rev-vdW-DF2, 0.33 (37%) in r²SCAN+rVV10, 0.18 (21%) in optB88-vdW and 0.27 (30%) in RPBE. These are too few for a pass.", "A lower arrangement may exist. A fragment that is no step's reactant has seldom had such a start.", "Of 161 random states and tops on covered faces, a search twice as long from another seed found one lower by over 0.1 eV for 29 (18%), by 1.12 eV at most, and only a higher one for 25. It found one for 1 of the 2 that had none.", "In 14 random cases with no spin in the narrower cells, VASP's r²SCAN+rVV10 gave the saddles' heights over their two ends within 0.008 eV of this program's on average (1.0% of their mean size), and 0.04 eV at worst."], "outcome": "The top is a saddle that was converged on DFT's forces, with a negative curvature along its mode. DFT relaxations from its two sides gave the structures before and after it. Those could stop at 0.05 eV/Å, so either may be a shelf and no true minimum. The saddle's mode hardly changes the reacting Si–H distance, so it's mainly another motion, such as a turn, a slide or an approach to the slab.", "top_above_the_reactants_eV": {"covered": {"rev-vdW-DF2": 0.04, "r²SCAN+rVV10": 0.01, "optB88-vdW": 0.02, "RPBE": 0.17, "range": "0.16 eV, of values near zero (0.03 eV without RPBE)"}}, "top_above_the_free_molecule_eV": {"covered": {"rev-vdW-DF2": -0.3, "r²SCAN+rVV10": -0.36, "optB88-vdW": -0.42, "RPBE": 0.4, "range": "0.82 eV, 222% of their mean size (0.12 eV without RPBE)", "signs": "differ, but only by RPBE's"}}, "top_above_the_products_eV": {"covered": {"rev-vdW-DF2": 3.05, "r²SCAN+rVV10": 3.55, "optB88-vdW": 2.57, "RPBE": 2.12, "range": "1.43 eV, 51% of their mean size (0.98 eV without RPBE)"}}, "reaction_energy_eV": {"covered": {"rev-vdW-DF2": -3.01, "r²SCAN+rVV10": -3.54, "optB88-vdW": -2.55, "RPBE": -1.96, "range": "1.58 eV, 57% of their mean size (0.99 eV without RPBE)", "signs": "agree"}}, "rates": {"about": "By transition-state theory, at kT/h over the highest in free energy of the top and the two sides, with no tunnelling, diffusion or count of equivalent paths. Where two fragments meet, a constant is per site, and is to be multiplied by both coverages. The adsorbate's atoms vibrate harmonically on a rigid slab, with imaginary modes and those under 50 cm⁻¹ raised to that, which understates the entropy of what is loosely bound. They leave out the layer's own vibrations and the entropy of its arrangements.", "°C": [200, 300, 400], "forward": {"rev-vdW-DF2_zero_point_change_to_the_top_eV": 0.0, "rev-vdW-DF2_prefactor_over_the_top_at_300_°C_per_s": "6.0e+11", "log10_rate_constant_per_s": {"rev-vdW-DF2": [11.4, 11.5, 11.5], "r²SCAN+rVV10": [11.7, 11.7, 11.7], "optB88-vdW": [11.6, 11.6, 11.6], "RPBE": [10.0, 10.3, 10.5], "range": [1.7, 1.4, 1.2], "range_without_RPBE": [0.3, 0.2, 0.2]}}, "backward": {"rev-vdW-DF2_zero_point_change_to_the_top_eV": 0.11, "rev-vdW-DF2_prefactor_over_the_top_at_300_°C_per_s": "4.7e+14", "log10_rate_constant_per_s": {"rev-vdW-DF2": [-19.1, -13.2, -9.0], "r²SCAN+rVV10": [-24.4, -17.5, -12.7], "optB88-vdW": [-13.9, -8.9, -5.4], "RPBE": [-9.2, -5.0, -2.1], "range": [15.2, 12.5, 10.6], "range_without_RPBE": [10.5, 8.6, 7.3]}}, "from_the_gas": {"about": "Of an ideal gas that is trapped at every collision, and then either leaves or takes this step, on 15 sites a nm². It assumes a free way to where the path begins, which may be a ready hole in the layer, so the real chance may be orders of magnitude lower.", "collisions_per_site_and_s_at_10_Pa": [10000.0, 9300.0, 8600.0], "log10_chance_per_collision_if_the_way_in_is_free": {"rev-vdW-DF2": [-0.7, -1.0, -1.2], "r²SCAN+rVV10": [-0.3, -0.6, -0.8], "optB88-vdW": [-0.1, -0.2, -0.4], "RPBE": [-8.0, -7.0, -6.3], "range": [7.9, 6.8, 5.9], "range_without_RPBE": [0.6, 0.8, 0.8]}}}, "in_rev-vdW-DF2": {"apart": {"Si2H6*": "it lies clear of the slab", "H*": "H to 3 Rh", "SiH3SiH2*": "Si to 3 Rh (×2); H to 1 Rh (×3)"}, "along_the_path": {"before": {"eV_against_the_top_on_the_structures_mesh": -0.04, "parting_Si5–H8_Å": 1.49, "bonded": "it lies clear of the slab"}, "top": {"eV_against_the_top_on_the_structures_mesh": 0.0, "parting_Si5–H8_Å": 1.5, "bonded": "it lies clear of the slab"}, "after": {"eV_against_the_top_on_the_structures_mesh": -0.64, "parting_Si5–H8_Å": 2.66, "bonded": "Si to 1 Rh; H to 3 Rh"}}, "at_the_top": {"bonds_to_the_slab_Å": "none, and the nearest contact is 2.77 Å", "own_bonds_Å": {"Si1–H2": 1.5, "Si1–H3": 1.49, "Si1–H4": 1.49, "Si1–Si5": 2.35, "Si5–H6": 1.5, "Si5–H7": 1.49, "Si5–H8": 1.5}, "bader_charge_e": 0.02, "bader_charges_e": {"Si1": 1.95, "H2": -0.64, "H3": -0.65, "H4": -0.64, "Si5": 1.92, "H6": -0.64, "H7": -0.64, "H8": -0.64}, "work_function_eV": {"the_layer_alone": 5.45, "with_it": 5.45}, "wavenumbers_cm-1": "44 48 54 68 78 140 260 377 383 419 603 610 806 883 905 905 920 922 2056 2141 2146 2151 2157 2159", "to_the_nearest_spectators_Å": ["H2–Cl(l) 3.43", "Si5–Cl(l) 3.62", "Si5–Cl(l) 3.64"], "structure_Å": "Si1 0.00 0.00 4.59; H2 1.21 0.31 3.78; H3 0.39 -0.02 6.04; H4 -1.01 1.08 4.39; Si5 -0.90 -2.08 3.99; H6 -2.27 -2.24 4.57; H7 -0.04 -3.19 4.48; H8 -1.01 -2.19 2.49; Cl(l) 4.02 0.58 1.83; Cl(l) 2.10 -2.27 1.97; Cl(l) -3.10 -0.01 1.95"}}, "notes": ["In RPBE the reactant lies above the free molecule at this structure, so barriers and rates from that state mean little there."], "doubts": ["Some of these results are doubtful; see the notes after them."], "notes_on_the_results": {"doubts": ["On PET-MAD 37 of 56 starts of Si2H6* broke up, so it may split where it reaches the slab, as most of those starts put it in a ready hole in the layer. Its state is only the lowest that stayed whole.", "SiH3SiH2* is 0.36 eV higher in rev-vdW-DF2 in the lowest pose found with no bond past the usual limit.", "In rev-vdW-DF2 2 of 5 starts of SiH3SiH2* didn't stay as they were. The lowest of those became SiH3* + SiH2*, 0.01 eV above the given state, which may be short-lived.", "On a rigid slab the saddle has no imaginary mode, so its lowest one is left out of the rates."]}, "run_times": ["a search for a fragment's layers with the learned potential PET-MAD (80 atoms): 1,320 s on 16 vCPUs (AMD EPYC).", "anneals by molecular dynamics, and relaxations with a learned potential, and not DFT (70 atoms): 82 s on one shared H100.", "relaxations with a learned potential, and not DFT (70 atoms): 1 s on one shared H100.", "rev-vdW-DF2 relaxation of a slab in our DFT code, 4 runs (70 atoms): 43 to 54 s each on 16 vCPUs (AMD EPYC).", "rev-vdW-DF2 single point on a slab in our DFT code, with a search for lower electronic states, 4 runs (70 to 78 atoms): 23 to 1,124 s each on 16 vCPUs (AMD EPYC, Intel Xeon).", "a search for a fragment's poses with the learned potential PET-MAD (72 atoms): 198 s on 16 vCPUs (AMD EPYC).", "a search for a fragment's poses among spectators with the learned potential PET-MAD (78 atoms): 738 s on 16 vCPUs (Intel Xeon).", "a search for a step's saddles with the learned potential PET-MAD (78 atoms): 1,160 s on 16 vCPUs (AMD EPYC).", "rev-vdW-DF2 search for a saddle and its ends in our DFT code, with the learned potential PET-MAD choosing the steps (78 atoms): 1,964 s on 16 vCPUs (Intel Xeon).", "r²SCAN+rVV10 single point on a slab in our DFT code, with a search for lower electronic states, 2 runs (70 to 78 atoms): 138 to 337 s each on 16 vCPUs (AMD EPYC, Intel Xeon).", "optB88-vdW single point on a slab in our DFT code, with a search for lower electronic states, 2 runs (70 to 78 atoms): 42 to 56 s each on 16 vCPUs (AMD EPYC).", "RPBE single point on a slab in our DFT code, with a search for lower electronic states, 2 runs (70 to 78 atoms): 34 to 40 s each on 16 vCPUs (AMD EPYC).", "rev-vdW-DF2 force constants of an adsorbate by finite differences in our DFT code, 2 runs (78 atoms): 341 to 509 s each on 16 vCPUs (AMD EPYC)."]}